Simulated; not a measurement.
{"formula": "Hf3RhPd2Ga3", "space_group": "P-6", "property": "optical response and colour of a metal", "method": {"name": "r²SCAN", "program": "dft", "known_error": "In our tests on 21 metals, its reflectance near 633 nm missed the measured one by 4 percentage points in the median, but by 19 to 28 in copper, TiN and AuAl₂, and in an earlier test by 38 in VN."}, "notes": ["The spectrum is that of independent particles, without local fields or spin–orbit coupling. The free electrons' damping isn't calculated, but taken as 0.1 eV. The transitions between bands are smeared by 0.1 eV, and their lifetimes, which would smooth peaks and dips, are left out.", "A reflectance is a flat surface's at normal incidence, and the colour is that of its mirror reflection in daylight. They and ε are means over polarisations. The film is free-standing and has that mean ε, and the sunlight is AM1.5G. The sphere is far smaller than the wavelength, and a value for a range is a mean over photon energy.", "The lowest plasmon is taken as the first energy at which ε₁ rises through zero with an ε₂ under 2, or under 5 if that zero is sharp. The strongest peak of energy loss can lie far higher. Over 8 eV ε₁ often grazes zero, so the plasmon can be many eV wide, and another zero could have counted. Its energy hasn't been tested against measurement."], "caution": "Some of these results are doubtful; see the notes after them.", "values": {"unscreened_plasma_energy_of_free_electrons_eV": 3.14, "least_unscreened_plasma_energy_over_polarisations_eV": 0.81, "polarisation_of_plasmon_and_onset": "along c", "lowest_plasmon_eV": 14.55, "interband_onset_eV": null, "reflectance_percent": {"450 nm": 53, "550 nm": 53, "633 nm": 54, "650 nm": 54}, "permittivity_at_633_nm": {"ε1": 11, "ε2": 26}, "interband_ε2": {"0.5 eV": 8.7, "0.75 eV": 9.0, "1 eV": 22, "1.25 eV": 30, "1.5 eV": 26, "2 eV": 26, "3 eV": 16, "5 eV": 11}, "colour_CIELAB": {"L*": 78, "a*": 2, "b*": 1, "C*": 2}, "sunlight_absorbed_by_an_opaque_piece_percent": 46, "daylight_through_a_10_nm_film_percent": 18, "width_of_hyperbolic_range_eV": 0.54, "absorption_of_a_small_sphere_in_water_um2_per_um3": {"400 to 700 nm": 11, "700 to 1350 nm": 3.8}, "mean_interband_ε2_from_800_to_2500_nm": 20}, "structure": {"cell": {"a": 7.235, "c": 3.349}, "sites": [["Hf", "3j", 0.3238, 0.0564, 0], ["Rh", "1b", 0, 0, 0.5], ["Pd", "1c", "1/3", "2/3", 0], ["Pd", "1f", "2/3", "1/3", 0.5], ["Ga", "3k", 0.0595, 0.6629, 0.5]], "relaxed_in": "r²SCAN", "starting_structure": "a guess, made by putting other elements into another crystal's structure, and relaxing or resizing it with learned potentials"}, "ground_state": {"method": "r²SCAN", "program": "dft", "energy_above_hull_meV_per_atom": 0, "magnetic_order": "none"}, "notes_on_the_results": {"notes": ["The free electrons' plasma energy is 3.14 eV (0.8 across c and 5.3 along c). The plasmon is given for light polarised along c, where the crystal conducts best. That polarisation's ε₁ first rises through zero at 0.94 eV, but with an ε₂ of 11 that is too damped to count as a plasmon. The lowest zero that is sharp, or has little loss, is the plasmon at 14.55 eV.", "Up to 8 eV, the mean ε₂ of the transitions between bands has a local peak of 30 at 1.2 eV. For light polarised along c, the ε₂ of the transitions between bands is already over 1 at 0.3 eV, the lowest energy that is looked at, so no onset is given. A clear window, in which it stays under 1 just above the plasmon, is looked for only where the plasmon lies under 5 eV.", "The absorption of a small sphere of it in water has no strong, clear peak between 0.5 and 5 eV, but rises to 49 μm² per μm³ by 5 eV. The sphere's plasmon needs ε₁ near −3.5 and a small ε₂.", "From 0.3 eV, the lowest energy that is looked at, to 0.84 eV the crystal is hyperbolic: ε₁ is negative for one polarisation and positive for another, and in both larger in size than ε₂. The loss matters least at 0.54 eV, where ε is 32 + 8.1i across c and −72 + 24i along c. Its upper end is set by the negative ε₁, and just beyond it ε is −9.4 + 9.9i along c.", "Its free electrons move almost only along one direction. Such a metal often opens a gap by a Peierls distortion, which needs a larger cell or less symmetry than the relaxation allows."]}, "run_times": {"this_property": ["r²SCAN single point with independent-particle optics (9 atoms, 468 k-points, 163 bands, k·p interpolation between the k-points): 4.0 min on 4 vCPUs (AMD EPYC)."]}}